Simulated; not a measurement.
{"film": "amorphous Y₂Si₂O₇", "guest": "Li", "method": "Plane-wave PAW DFT in our DFT code, at Γ, in fixed periodic cells with one added atom of the guest. Many starts were proposed by a learned potential, and r²SCAN found every structure here, with a cutoff of 330 eV, coarse grids and a held total spin. Energies are single points at those structures, with a free spin and the program's search for lower electronic states, in r²SCAN, r²SCAN+rVV10 and PBEsol at 570 eV, and in HSE06 and DD-PBE0 at 510 eV. (The cutoffs are smooth, and the program's warnings quote their upper ends, 10% higher.) Another method may prefer another site, spin or path than r²SCAN's. DD-PBE0 is PBE0 with 1/ε∞ of exact exchange, here 0.32. A full shell with a wide gap was tested for a magnetic state only in r²SCAN. There is no spin–orbit coupling, and no thermal or zero-point term. A cell's highest filled and lowest empty Kohn–Sham levels are given where they lie at the guest, shifted for its images, which can put them outside the gap.", "cells": "The film is modelled by 5 periodic cells, with no surface, which were chosen from 8 for a low energy and a wide gap. They were quenched from the melt, with springs to keep hot anions from pairing: 5 by the learned potential NEP89, under 1 GPa, at a median of about 9 K/ps. The learned potential PET-MAD-S 1.6 then annealed each briefly and kept whichever of 210 or more local disturbances lowered it, and r²SCAN+rVV10 relaxed it to zero stress. This record uses 2 of them.", "check_against_measurements": "We found no measured energy of solution or charge level to check these against. Ten ions' bonds in silica, two silicate glasses and As₂Se₃ were a mean of 3.7% from those in X-ray absorption, and mostly too long, which missed our mark of 3%. The measured ions have compensating charges nearby, which these lack, and six are in a glass of another composition.", "known_errors": "Cells scatter by a median 0.14 eV, and in 10 trials another seed's first search moved the stablest energy by a mean of 0.15 eV (each about 6% of a typical one), and at worst by 0.65 eV. In cells four times as large, 9 energies at charge +1 moved by a mean of 0.02 eV (about 1%), 16 at +2 by 0.10 eV (2%), and 10 at higher charges by 0.25 eV (5%), and at worst by 0.53 eV. About a tenth of charged sites have a potential that is centred away from the guest, and can be further off. VASP's r²SCAN, at the same structures, differed from 21 energies of solution by a mean of 0.04 eV (1.5%). A search twice as hard found a site over 0.1 eV lower for 16 of 81 charges, and ended that much higher for 3. Real films have rarer and deeper sites, and other defects, than a few small cells do, and their density may differ.", "film_alone": {"atoms_in_a_cell": {"O": 70, "Si": 20, "Y": 20}, "density_g_per_cm3": 4.04, "r²SCAN_permittivity_at_Γ_as_a_median_of_three_cells": {"static": 10.99, "optical": 3.09}, "gap_at_Γ_eV": {"r²SCAN": 4.9, "r²SCAN+rVV10": 4.79, "PBEsol": 4.26, "HSE06": 6.02, "DD-PBE0": 7.46}}, "definitions": "An energy of solution is that of moving one atom from its own crystal (bcc Li, relaxed in each semilocal method on a dense mesh), or from the vacuum, to the lowest site found in a cell. Any electrons go to or from the middle of that method's gap. A real contact sets another Fermi level, and each eV higher adds the charge × 1 eV, so a negative energy needn't mean that the metal dissolves. A charge is the whole cell's, and needn't be the guest's oxidation state. Its images are corrected by Kumagai and Oba's scheme. Charges from 0 to +1 were tried. A learned potential relaxed over 100 starts in a cell, in its voids and its bonds, and at each charge r²SCAN relaxed the lowest few and some others. The guest replaces no atom, so a slow reaction with the film could end lower. A charge has values only if r²SCAN leaves no loose electron, hole or spin in the film in at least half of the cells, though the film's own bonds may take up or give a pair of electrons. A level under 0 or over the gap lies in a band. Two of the film's atoms count as bonded up to 0.33 Å over their covalent radii's sum, unless both are Si, Ge, B or P and they share two or more N, O or C neighbours. A bond is listed as broken or made only if their distance also changes by over 0.5 Å, and a metal's contacts with metals, Si or Ge aren't listed.", "stablest_charge_at_mid-gap": {"r²SCAN": "+1", "r²SCAN+rVV10": "+1", "PBEsol": "+1", "HSE06": "+1", "DD-PBE0": "+1"}, "its_mean_energy_of_solution_eV": {"from_its_crystal": {"r²SCAN": -2.18, "r²SCAN+rVV10": -2.28, "PBEsol": -2.1}, "from_the_free_atom": {"r²SCAN": -3.76, "r²SCAN+rVV10": -3.9, "PBEsol": -3.78, "HSE06": -3.95, "DD-PBE0": -4.11}}, "references'_moments_μB": {"the_free_atom": 1.0}, "methods_agree_on": {"the_sign_from_its_crystal": true, "the_sign_from_the_free_atom": true}, "by_charge": {"+1": {"mean_from_its_crystal_eV": {"r²SCAN": -2.18, "r²SCAN+rVV10": -2.28, "PBEsol": -2.1}, "mean_from_the_free_atom_eV": {"r²SCAN": -3.76, "r²SCAN+rVV10": -3.9, "PBEsol": -3.78, "HSE06": -3.95, "DD-PBE0": -4.11}, "r²SCAN_lowest_sites": {"cell 1": {"from_its_crystal_eV": -2.28, "charge_correction_in_that_eV": 0.16, "film's_bonds_changed": "none", "neighbours_Å": "O 1.87, O 1.94, O 2.01, O 2.37", "guest's_Bader_charge_e": 0.91, "cell's_moment_μB": 0, "atoms_within_3.6_Å_of_the_guest_xyz": "O -1.85 0.26 0.06; O 0.30 1.52 1.17; O 0.39 0.35 -1.94; O 2.24 -0.13 0.76; Si 1.89 1.32 1.45; Si -2.61 0.74 1.38; Y -2.11 0.87 -2.03; Si 1.28 1.62 -2.42; Y 2.56 -0.94 -1.70; O 1.00 -2.38 -2.17; Y -0.26 0.38 3.37; O 0.48 -1.72 2.91; O -2.27 -0.23 2.62; O -1.99 -1.28 -2.56; O 0.86 2.98 -1.68; Y -0.53 3.50 0.08"}, "cell 2": {"charge_correction_in_that_eV": 0.1, "film's_bonds_changed": {"broken": {"Y–O": 11, "Si–O": 2}, "made": {"Y–O": 11, "Si–O": 2}}, "neighbours_Å": "O 1.87, O 1.94, O 1.96, O 2.09", "guest's_Bader_charge_e": 0.9, "cell's_moment_μB": 0, "atoms_within_3.6_Å_of_the_guest_xyz": "O 1.46 0.25 -1.14; O 0.99 -1.10 1.25; O -0.74 1.43 1.11; O -1.71 0.59 -1.05; Si -2.02 1.72 0.10; Si 1.99 1.76 -1.16; O 1.07 2.72 -0.12; O -0.76 -1.22 -2.56; Y 2.04 -2.06 -0.59; Si 0.40 2.59 1.45; Si 0.22 -1.44 2.64; Si -1.58 0.23 -2.63; O 0.13 -3.36 0.03; O -1.38 -1.70 2.74; O 1.44 2.04 2.52"}}}}, "charges_with_no_value": {"0": "In r²SCAN an electron lies in the film, away from the guest, in most or all of the cells."}, "doubts": ["Some of these results are doubtful; see the notes after them."], "notes_on_the_results": {"doubts": ["At charge +1 in cell 2, the film ends 0.43 eV lower in r²SCAN once the guest is taken out again, and that gain isn't counted."]}, "run_times": ["the guest's starting places, by geometry alone, 2 runs: 10 to 40 s each on 4 vCPUs (AMD EPYC, Intel Xeon).", "relaxations with a learned potential, and not DFT, 8 runs (111 atoms): 8 to 42 s each on one shared H100.", "relaxations at each charge, in r²SCAN at the searches' cutoff, in our DFT code, 2 runs (111 atoms): 642 to 702 s each on 8 vCPUs (AMD EPYC 9755).", "single points in r²SCAN, then r²SCAN+rVV10, then PBEsol, with the search for lower states, in our DFT code, 4 runs (110 to 111 atoms): 135 to 217 s each on 8 vCPUs (AMD EPYC, Intel Xeon).", "single points in HSE06, then DD-PBE0, with the search for lower states, in our DFT code, 2 runs (110 atoms): 15 to 20 s each on one H200.", "single points in HSE06, then DD-PBE0, with the search for lower states, in our DFT code, 2 runs (111 atoms): 16 to 29 s each on one H100.", "relaxations of the film with the guest taken out, in r²SCAN at the searches' cutoff, in our DFT code, 2 runs (110 atoms): 173 to 194 s each on 4 vCPUs (Intel Xeon).", "relaxations at each charge, in r²SCAN at the searches' cutoff, in our DFT code: 7 s on 4 vCPUs (Intel Xeon).", "single points in r²SCAN, with the search for lower states, in our DFT code (110 atoms): 266 s on 8 vCPUs (Intel Xeon).", "the free atom in r²SCAN, in our DFT code (1 atoms): 29 s on 8 vCPUs (AMD EPYC).", "the free atom in r²SCAN+rVV10, in our DFT code (1 atoms): 35 s on 8 vCPUs (AMD EPYC).", "the free atom in PBEsol, in our DFT code (1 atoms): 17 s on 8 vCPUs (AMD EPYC).", "the free atom in HSE06, in our DFT code (1 atoms): 22 s on 8 vCPUs (AMD EPYC).", "the free atom in DD-PBE0, in our DFT code (1 atoms): 34 s on 8 vCPUs (AMD EPYC).", "the guest's own crystal, relaxed in r²SCAN, in our DFT code (1 atoms): 8 s on 8 vCPUs (AMD EPYC).", "the guest's own crystal, relaxed in r²SCAN+rVV10, in our DFT code (1 atoms): 10 s on 8 vCPUs (AMD EPYC).", "the guest's own crystal, relaxed in PBEsol, in our DFT code (1 atoms): 7 s on 8 vCPUs (AMD EPYC)."]}